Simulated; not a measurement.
{"formula": "LiCaRhF6", "space_group": "P-31c", "property": "relaxed structure and formation energy", "method": {"name": "r²SCAN", "program": "dft", "known_error": "On oxides and halides in our tests, it missed measured formation enthalpies by 0.07 eV per atom and volumes by 1% on average. Its competing phases and elements may have used any of our builds. Put on one zero, their energies agreed within 0.13 meV per atom in nine of ten, but about one magnetic run in fifty ended in another state."}, "notes": ["A learned potential took the relaxation's first steps, and DFT finished it. No distortion of lower symmetry was looked for, except any that an order of spins or orbitals brings, so the crystal may be unstable against one.", "The hull is built from a list of measured and predicted phases of these elements, in the same method. Most of those were relaxed by a learned potential and then loosely by DFT, which in a few left the potential's cell as it was.", "In our tests the cohesive energies of 22 transition metals missed by 0.4 eV per atom on average, and a compound carries its elements' errors in proportion.", "The formation energy is relative to bcc Li, fcc Ca, fcc Rh and F₂ molecules.", "Our list of phases has no other structure of this formula, so none was compared.", "In our tests on compounds of Rh, Ir, Pd, Pt or Au with oxygen or a halogen, the gap in r²SCAN was typically 30 to 50% narrower than HSE06's, which may itself be too wide."], "values": {"formation_energy_eV_per_atom": -2.944, "energy_above_hull_meV_per_atom": 0, "cohesive_energy_eV_per_atom": 4.54, "band_gap_eV": 2.82, "gap_is_direct": false, "least_direct_gap_eV": 2.83, "density_g_per_cm3": 3.87, "volume_Å3_per_atom": 12.58, "magnetic_order": "none", "dimensions_of_bonding": 3, "is_polar": false, "nearest_neighbours_Å": {"Rh–F": 1.98, "Li–F": 2.02, "Ca–F": 2.27}, "neighbours": {"Li": "6 F at 2.02 Å [LiF₆ octahedron, angles 83 to 93°]", "Ca": "6 F at 2.27 Å [CaF₆ octahedron]", "Rh": "6 F at 1.98 Å [RhF₆ octahedron, angles 85 to 92°]", "F": "1 Rh at 1.98 Å, 1 Li at 2.02 Å and 1 Ca at 2.27 Å"}, "shortest_distances_of_other_pairs_Å": {"Li–Rh": 2.97, "Li–Ca": 3.86, "Ca–Rh": 3.86}, "lowest_mixture_of_other_formulas": [{"formula": "LiRhF4", "space_group": "I4_1/a", "share_of_atoms": 0.667, "formation_energy_eV_per_atom": -2.281, "structure_is_by_analogy": true}, {"formula": "CaF2", "space_group": "Fm-3m", "share_of_atoms": 0.333, "formation_energy_eV_per_atom": -4.245, "structure_is_from": "the Materials Project"}], "energy_above_that_mixture_meV_per_atom": -8}, "structure": {"cell": {"a": 5.14, "c": 9.891}, "sites": [["Li", "2c", "1/3", "2/3", 0.25], ["Ca", "2b", 0, 0, 0], ["Rh", "2d", "2/3", "1/3", 0.25], ["F", "12i", 0.0054, 0.3539, 0.6387]], "relaxed_in": "r²SCAN", "before_relaxation": {"source": "a guess, made by putting other elements into another crystal's structure, and relaxing or resizing it with learned potentials", "space_group": "P-31c", "cell": {"a": 5.141, "c": 9.899}, "sites": [["Li", "2c", "1/3", "2/3", 0.25], ["Ca", "2b", 0, 0, 0], ["Rh", "2d", "2/3", "1/3", 0.25], ["F", "12i", 0.0037, 0.3536, 0.6392]]}}, "notes_on_the_results": {"notes": ["Through its 6 F, Li shares edges with 3 Rh, and corners with 6 Ca. Through its 6 F, Ca shares corners with 6 Li and 6 Rh. Through its 6 F, Rh shares edges with 3 Li, and corners with 6 Ca.", "The relaxed crystal is itself among the listed phases, one built by analogy with a form of LiCaCoF₆.", "No moments survive from a start with parallel spins.", "The band gap is indirect, from a point near k = (0.5, 0, 0.3) to a point near k = (0.25, 0.21, 0.33). The least direct gap lies at M. Here k is in the reciprocal axes of the conventional cell."]}, "run_times": {"relaxation_and_ground_state": ["The learned potential PET-MAD, first guess at the structure, which DFT may not use (18 atoms): 7 s on 4 vCPUs (Intel Xeon).", "r²SCAN single point, 2 runs (18 atoms): 8 s (48 k-points, spin-polarised) and 9 s (256 k-points) on 4 vCPUs (AMD EPYC).", "r²SCAN relaxation (18 atoms, 48 k-points, 4 steps): 8 s on 4 vCPUs (AMD EPYC).", "r²SCAN single point with band energies, 2 runs (18 atoms, 48 k-points): 5 s (bands at 53 k-points) and 6 s (bands at 58 k-points) on 16 vCPUs.", "Together these used 5.1 vCPU-minutes."]}}